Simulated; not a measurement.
{"subject": "A step of wet etching: the In–O bond of InCl₂(H₂O)–OIn(OH)₂(H₂O), attacked in water by HF₂⁻, with 3 further water molecules", "context": "The cluster is a free molecule that stands for one site of In₂O₃, with no lattice to hold it. A metal starts with at most four neighbours here, fewer than it has in many solids, and so may react far more easily than its film. Its levels include its uptake of water, which is taken to be fast, so they aren't like for like with a nonmetal's. It can take up only the case's own few waters, which it shares with any second metal, so it may still have too few. The etchant is met in buffered and dilute HF. Clusters and etchants are crossed systematically, so this needn't be a workable etch, and one step's rate isn't a film's etch rate.", "cluster_smiles": "[OH][In]([OH])(<-[OH2])[O:2][In:1](<-[OH2])([Cl])[Cl]", "etchant_smiles": "[F-:3].F", "numbered_atoms": "1 is the centre, 2 leaves it, and 3 or an atom like it attacks. Protons on N, O, S and halogens are free to move, so the names are of the starting forms.", "total_charge": -1, "method": {"search": "A learned potential (OrbMol-v2), with a correction for the solvent that we fitted to DFT, searched at random for the complexes, intermediates and saddles, with protons passing directly or by way of the other molecules. It kept only paths on which the named etchant breaks the named bond, though a water may bind the centre too, and which leave the cluster's other bonds whole. So an attack by another of the molecules, on another bond or on a capping group may be faster. It also left out structures with a further bridge to a metal, which can be much lower. Most of that search ran on a quicker network that we taught to copy the potential, which then refined the lowest. A second search tried more of the waters on each metal, and other ways of sharing them and their protons, at the minima and saddles of the likelier paths, and a third did so again at those that then seemed to decide the barrier. DFT converged those that seemed clearly lower, and ωB97M-V chose among them. B3LYP-D4 binds each of a metal's ligands about 10 kJ/mol more weakly than ωB97M-V. That, and its liking for H₃O⁺, were then allowed for in choosing those forms, the paths and the side wells. All structures are closed shells, so no path by way of radicals, or of the solid's own electrons and holes, was searched.", "structures_and_vibrations": "B3LYP-D4 in PySCF, in a C-PCM continuum of water with SMD's radii (but at least 2 Å for metals), then converged the lowest candidates, followed each saddle downhill to both its ends by relaxations in short steps, and gave the vibrations, by differences of its forces. Its basis is def2-SVP on H to F, and def2-TZVP on heavier atoms without the main groups' f functions, with diffuse functions on N, chalcogens and halogens. Every structure, vibration and energy here is from DFT or beyond. ", "energies": "Final energies are single points by PySCF, in the def2-TZVPD basis with density fitting, in SMD's continuum of water at 25 °C, with SMD18's radii for Br and I and at least 2 Å for each metal. Elements past Kr have def2's scalar-relativistic core potentials, and there is no other relativity, no spin–orbit coupling and no counterpoise correction. The second continuum is C-PCM, with 1.2 times the van der Waals radii (1.32 Å for H, and at least 2.4 Å for metals) and no surface tensions. The values in a vacuum are on the same structures. There most ions with two or more negative charges don't bind their last electrons, which only the basis holds in. CCSD(T) is a composite estimate of its basis limit in a vacuum, with ωB97M-V's solvation energy added: Hartree–Fock in quadruple zeta, MP2's correlation extrapolated from triple and quadruple zeta (both by PySCF), and Psi4's DLPNO-CCSD(T) less its local MP2 in triple zeta, with its normal cut-offs, but for a tight one on pairs and looser ones on triples. The bases are jun-cc-pV(n+d)Z for H, B to F and Al to Cl, cc-pwCVnZ for the d block, and aug-cc-pwCVnZ less its highest diffuse shell for the heavier p block, with core potentials from Cu on. The d block's outer cores and the heavier p block's d shells are correlated, and other cores are frozen. On 14 small reactions of ours, the local approximation was 0.014 eV (0.6% of their mean size) from canonical CCSD(T) on average, and at most 0.04 eV (3%), and bound every complex a little too weakly.", "charges_and_bond_orders": "Charges, Wiberg's bond orders (both in intrinsic atomic orbitals) and frontier levels are ωB97M-V's in SMD. Atoms are numbered by their lines in that point's own structure, and angles are in degrees.", "free_energies": "A free energy adds to each method's energy the zero-point and thermal terms of a rigid rotor and harmonic oscillator, with Grimme's free-rotor entropy for soft modes, at 1 mol/L. Each state is the lowest arrangement that was found for it, with no symmetry number or entropy of conformers, so values are for one bond. Changes of conformer and of hydrogen bonds, the moves of protons away from an intermediate's centre or within the reactants' and products' complexes, and a metal's uptake of water are all taken to be fast.", "barriers_and_rates": "The barrier is the largest rise in free energy along the path, from the separate reactants, their complex, or any intermediate that is reached before that rise's top. B3LYP-D4, with estimated thermal terms, judges which minima off the path are so reached. But where such a minimum seemed deep enough to raise the barrier, and its way in lay within about 30 kJ/mol of that top, ωB97M-V at 25 °C settles it for all methods. Every method's barrier is along the path that is lowest by ωB97M-V, which needn't be its own lowest. Rates are Eyring's, with no tunnelling or recrossing. The continuum is that of pure water at 25 °C at every temperature, which is a rough stand-in for a hot or concentrated bath, and its own entropy is counted in the energy. Bringing molecules together costs a gas's entropy here, so a barrier from the separate reactants probably grows too fast with temperature, by roughly 15 kJ/mol in 100 K, and these rates give no reliable activation energy."}, "known_errors": "These calculations missed their check against measurements, in every method. On 31 measured rates of molecules in water, ωB97M-V's barriers are 13 kJ/mol (17%) off on average, which is over a hundredfold in rate. It orders 49 of 53 clearly different pairs of molecules' rates rightly, but its differences are about as far off as the measured ones are large. Against 19 etch rates of Si, Ge and their compounds, each taken as one site's barrier, it's 27 kJ/mol (30%) off, and orders only 16 of 21 clear pairs rightly, so it doesn't predict selectivities. Its 22 activation energies are 30 kJ/mol (51%) too low on average. No molecule tested an oxidation, fluoride's attack on Si, or any bond of Si or Ge but Si–O, and nothing tested HfO₂, ZrO₂, a low-k film or any III–V compound but AlN. For metals, ωB97M-V's barriers are 15 kJ/mol (29%) too low on average for eight exchanges on dissolved Al and Ga. Against nine etch rates of metals' oxides they are 44 (54%) too low, and order only 8 of 14 clear pairs rightly. In our own tests, three new searches in place of the one, with an earlier and less thorough way of following them up, moved 102 barriers by 4 kJ/mol (6%) on average, 13 of them by over 10, and by at most 26. Converging and vibrating the structures again in a triple-zeta basis on every atom moved 21 smaller cases' barriers by 1.2 kJ/mol (1.4%) on average, and by at most 4. The forces leave out the grid's response. Adding it, on a finer grid, moved 34 structures' free energies by 0.3 kJ/mol on average (0.4% of a typical barrier), and by at most 3.", "separate_reactants": {"about": "The zero of every level is the cluster alone at 1 mol/L, and the etchant together with its waters at 1 mol/L, each in the continuum. The cluster's form has OH(In) and OH(In)(In) in place of the named form's O(In)(In) and OH₂(In), since none was found that is clearly lower by ωB97M-V. Its metal has taken up no more water there, so the other levels include any that it then binds. The etchant's waters are arranged as in a further search, for forms with fewer hydrogen bonds, whose softer vibrations lower the free energy. ", "cluster": {"centre": "In6", "centre's_charge": 1.39, "centre's_neighbours": [{"atoms": "In6–O5", "group": "OH(In), which leaves", "length_ang": 2.118, "bond_order": 0.41, "charge": -0.9, "hydrogen_bonds_accepted": 0}, {"atoms": "In6–O7", "group": "OH", "length_ang": 2.068, "bond_order": 0.52, "charge": -0.9, "hydrogen_bonds_accepted": 1, "angle_from_the_leaving_atom": 98}, {"atoms": "In6–Cl8", "group": "Cl", "length_ang": 2.393, "bond_order": 0.75, "charge": -0.5, "hydrogen_bonds_accepted": 0, "angle_from_the_leaving_atom": 107}, {"atoms": "In6–Cl9", "group": "Cl", "length_ang": 2.396, "bond_order": 0.74, "charge": -0.5, "hydrogen_bonds_accepted": 0, "angle_from_the_leaving_atom": 109}], "highest_filled_eV": -10.834, "lowest_empty_eV": -0.277, "imaginary_modes_counted_as_real_per_cm": ["16i"]}, "etchant_with_its_waters": {"molecules": "HF₂⁻ + 3 H₂O", "highest_filled_eV": -11.33, "imaginary_modes_counted_as_real_per_cm": ["52i"]}}, "mechanism": "binding first: the metal takes a new group, beside its waters or in place of one, and the bond breaks afterwards", "lowest_path_found": [{"point": "the reactants' complex", "molecules": "In₂H₁₃O₈Cl₂⁺ + 2 F⁻", "free_energy_at_25_C_kJ_per_mol": {"ωB97M-V": -46.8, "PBE0-D3(BJ)": -31.5, "r²SCAN-D4": -63.3, "LC-ωPBE-D3(BJ)": -33.4, "ωB97M-V in C-PCM": -80.9}, "energy_without_thermal_terms_by_ωB97M-V_kJ_per_mol": -152.7, "centre": "In6", "centre's_charge": 1.33, "centre's_neighbours": [{"atoms": "In6–O5", "group": "OH(In), which leaves", "length_ang": 2.184, "bond_order": 0.34, "charge": -0.9, "hydrogen_bonds_accepted": 0}, {"atoms": "In6–O7", "group": "OH₂", "length_ang": 2.27, "bond_order": 0.28, "charge": -0.77, "hydrogen_bonds_accepted": 0, "angle_from_the_leaving_atom": 90}, {"atoms": "In6–Cl8", "group": "Cl", "length_ang": 2.478, "bond_order": 0.64, "charge": -0.57, "hydrogen_bonds_accepted": 0, "angle_from_the_leaving_atom": 90}, {"atoms": "In6–Cl9", "group": "Cl", "length_ang": 2.478, "bond_order": 0.64, "charge": -0.57, "hydrogen_bonds_accepted": 0, "angle_from_the_leaving_atom": 175}, {"atoms": "In6–O12", "group": "OH₂", "length_ang": 2.24, "bond_order": 0.31, "charge": -0.77, "hydrogen_bonds_accepted": 0, "angle_from_the_leaving_atom": 87}, {"atoms": "In6–O13", "group": "OH₂", "length_ang": 2.307, "bond_order": 0.26, "charge": -0.75, "hydrogen_bonds_accepted": 0, "angle_from_the_leaving_atom": 80}]}, {"point": "saddle 1", "what": "Between the two ends of its descents, In6–F11 forms.", "unstable_mode_per_cm": "95i", "that_mode_mostly_changes": ["In6–F11"], "free_energy_at_25_C_kJ_per_mol": {"ωB97M-V": -32.4, "PBE0-D3(BJ)": -16.2, "r²SCAN-D4": -50.8, "LC-ωPBE-D3(BJ)": -19.3, "ωB97M-V in C-PCM": -75.9}, "energy_without_thermal_terms_by_ωB97M-V_kJ_per_mol": -126.6, "centre": "In6", "centre's_charge": 1.32, "centre's_neighbours": [{"atoms": "In6–O5", "group": "OH(In), which leaves", "length_ang": 2.171, "bond_order": 0.37, "charge": -0.91, "hydrogen_bonds_accepted": 0}, {"atoms": "In6–O7", "group": "OH₂", "length_ang": 2.252, "bond_order": 0.3, "charge": -0.78, "hydrogen_bonds_accepted": 0, "angle_from_the_leaving_atom": 83}, {"atoms": "In6–Cl8", "group": "Cl", "length_ang": 2.481, "bond_order": 0.64, "charge": -0.57, "hydrogen_bonds_accepted": 0, "angle_from_the_leaving_atom": 165}, {"atoms": "In6–Cl9", "group": "Cl", "length_ang": 2.459, "bond_order": 0.65, "charge": -0.56, "hydrogen_bonds_accepted": 0, "angle_from_the_leaving_atom": 94}, {"atoms": "In6–F11", "group": "F", "length_ang": 2.974, "bond_order": 0.07, "charge": -0.69, "hydrogen_bonds_accepted": 2, "angle_from_the_leaving_atom": 85}, {"atoms": "In6–O13", "group": "OH", "length_ang": 2.106, "bond_order": 0.47, "charge": -0.92, "hydrogen_bonds_accepted": 1, "angle_from_the_leaving_atom": 86}]}, {"point": "intermediate 1", "what": "an intermediate with the bond whole, and a new group other than water on the metal", "molecules": "In₂H₁₁O₇Cl₂F + F⁻ + H₂O", "free_energy_at_25_C_kJ_per_mol": {"ωB97M-V": -67.3, "PBE0-D3(BJ)": -48.3, "r²SCAN-D4": -80.0, "LC-ωPBE-D3(BJ)": -50.8, "ωB97M-V in C-PCM": -106.1}, "energy_without_thermal_terms_by_ωB97M-V_kJ_per_mol": -167.8, "centre": "In6", "centre's_charge": 1.34, "centre's_neighbours": [{"atoms": "In6–O5", "group": "OH(In), which leaves", "length_ang": 2.198, "bond_order": 0.34, "charge": -0.91, "hydrogen_bonds_accepted": 0}, {"atoms": "In6–O7", "group": "OH₂", "length_ang": 2.278, "bond_order": 0.28, "charge": -0.77, "hydrogen_bonds_accepted": 0, "angle_from_the_leaving_atom": 82}, {"atoms": "In6–Cl8", "group": "Cl", "length_ang": 2.506, "bond_order": 0.6, "charge": -0.55, "hydrogen_bonds_accepted": 1, "angle_from_the_leaving_atom": 174}, {"atoms": "In6–Cl9", "group": "Cl", "length_ang": 2.488, "bond_order": 0.62, "charge": -0.58, "hydrogen_bonds_accepted": 0, "angle_from_the_leaving_atom": 89}, {"atoms": "In6–F11", "group": "F", "length_ang": 2.127, "bond_order": 0.35, "charge": -0.67, "hydrogen_bonds_accepted": 1, "angle_from_the_leaving_atom": 89}, {"atoms": "In6–O13", "group": "OH₂", "length_ang": 2.265, "bond_order": 0.29, "charge": -0.77, "hydrogen_bonds_accepted": 0, "angle_from_the_leaving_atom": 86}]}, {"point": "saddle 2", "what": "Between the two ends of its descents, In6–F11 forms.", "unstable_mode_per_cm": "81i", "that_mode_mostly_changes": ["In6–F11"], "free_energy_at_25_C_kJ_per_mol": {"ωB97M-V": -36.7, "PBE0-D3(BJ)": -17.7, "r²SCAN-D4": -51.0, "LC-ωPBE-D3(BJ)": -22.2, "ωB97M-V in C-PCM": -79.2}, "energy_without_thermal_terms_by_ωB97M-V_kJ_per_mol": -131.1, "centre": "In6", "centre's_charge": 1.35, "centre's_neighbours": [{"atoms": "In6–O5", "group": "OH(In), which leaves", "length_ang": 2.14, "bond_order": 0.39, "charge": -0.9, "hydrogen_bonds_accepted": 0}, {"atoms": "In6–O7", "group": "OH₂", "length_ang": 2.214, "bond_order": 0.32, "charge": -0.78, "hydrogen_bonds_accepted": 0, "angle_from_the_leaving_atom": 88}, {"atoms": "In6–Cl8", "group": "Cl", "length_ang": 2.463, "bond_order": 0.62, "charge": -0.55, "hydrogen_bonds_accepted": 1, "angle_from_the_leaving_atom": 100}, {"atoms": "In6–Cl9", "group": "Cl", "length_ang": 2.477, "bond_order": 0.64, "charge": -0.56, "hydrogen_bonds_accepted": 0, "angle_from_the_leaving_atom": 88}, {"atoms": "In6–F10", "group": "F", "length_ang": 2.069, "bond_order": 0.43, "charge": -0.72, "hydrogen_bonds_accepted": 0, "angle_from_the_leaving_atom": 159}, {"atoms": "In6–F11", "group": "F", "length_ang": 3.01, "bond_order": 0.08, "charge": -0.7, "hydrogen_bonds_accepted": 2, "angle_from_the_leaving_atom": 78}]}, {"point": "intermediate 2", "what": "an intermediate with the bond whole, and a new group other than water on the metal", "molecules": "In₂H₉O₆Cl₂F₂⁻ + 2 H₂O", "free_energy_at_25_C_kJ_per_mol": {"ωB97M-V": -77.3, "PBE0-D3(BJ)": -56.1, "r²SCAN-D4": -88.5, "LC-ωPBE-D3(BJ)": -60.2, "ωB97M-V in C-PCM": -121.0}, "energy_without_thermal_terms_by_ωB97M-V_kJ_per_mol": -175.1, "centre": "In6", "centre's_charge": 1.35, "centre's_neighbours": [{"atoms": "In6–O5", "group": "OH(In), which leaves", "length_ang": 2.202, "bond_order": 0.33, "charge": -0.9, "hydrogen_bonds_accepted": 0}, {"atoms": "In6–O7", "group": "OH₂", "length_ang": 2.302, "bond_order": 0.26, "charge": -0.75, "hydrogen_bonds_accepted": 0, "angle_from_the_leaving_atom": 89}, {"atoms": "In6–Cl8", "group": "Cl", "length_ang": 2.498, "bond_order": 0.61, "charge": -0.59, "hydrogen_bonds_accepted": 0, "angle_from_the_leaving_atom": 173}, {"atoms": "In6–Cl9", "group": "Cl", "length_ang": 2.5, "bond_order": 0.61, "charge": -0.59, "hydrogen_bonds_accepted": 0, "angle_from_the_leaving_atom": 91}, {"atoms": "In6–F10", "group": "F", "length_ang": 2.131, "bond_order": 0.34, "charge": -0.68, "hydrogen_bonds_accepted": 1, "angle_from_the_leaving_atom": 84}, {"atoms": "In6–F11", "group": "F", "length_ang": 2.123, "bond_order": 0.34, "charge": -0.69, "hydrogen_bonds_accepted": 1, "angle_from_the_leaving_atom": 85}]}, {"point": "saddle 3", "what": "Between the two ends of its descents, H21 moves from O14 to O5 and H25 moves from O1 to O14.", "unstable_mode_per_cm": "858i", "that_mode_mostly_changes": ["O5–H21", "O14–H21"], "free_energy_at_25_C_kJ_per_mol": {"ωB97M-V": -34.1, "PBE0-D3(BJ)": -16.1, "r²SCAN-D4": -59.9, "LC-ωPBE-D3(BJ)": -20.1, "ωB97M-V in C-PCM": -78.9}, "energy_without_thermal_terms_by_ωB97M-V_kJ_per_mol": -114.0, "centre": "In6", "centre's_charge": 1.36, "centre's_neighbours": [{"atoms": "In6–O5", "group": "OH(In), which leaves", "length_ang": 2.286, "bond_order": 0.26, "charge": -0.78, "hydrogen_bonds_accepted": 1}, {"atoms": "In6–O7", "group": "OH₂", "length_ang": 2.25, "bond_order": 0.28, "charge": -0.77, "hydrogen_bonds_accepted": 0, "angle_from_the_leaving_atom": 84}, {"atoms": "In6–Cl8", "group": "Cl", "length_ang": 2.495, "bond_order": 0.61, "charge": -0.59, "hydrogen_bonds_accepted": 0, "angle_from_the_leaving_atom": 87}, {"atoms": "In6–Cl9", "group": "Cl", "length_ang": 2.513, "bond_order": 0.58, "charge": -0.6, "hydrogen_bonds_accepted": 0, "angle_from_the_leaving_atom": 90}, {"atoms": "In6–F10", "group": "F", "length_ang": 2.131, "bond_order": 0.33, "charge": -0.67, "hydrogen_bonds_accepted": 1, "angle_from_the_leaving_atom": 87}, {"atoms": "In6–F11", "group": "F", "length_ang": 2.084, "bond_order": 0.41, "charge": -0.74, "hydrogen_bonds_accepted": 0, "angle_from_the_leaving_atom": 173}], "other_changing_bonds": [{"atoms": "O1–H25", "length_ang": 1.383, "bond_order": 0.29}, {"atoms": "O5–H21", "length_ang": 1.222, "bond_order": 0.41}, {"atoms": "O14–H21", "length_ang": 1.204, "bond_order": 0.43}, {"atoms": "O14–H25", "length_ang": 1.09, "bond_order": 0.56}], "other_imaginary_modes_counted_as_real_per_cm": ["12i"]}, {"point": "intermediate 3", "what": "an intermediate with the bond whole, and a new group other than water on the metal", "molecules": "In₂H₁₁O₇Cl₂F₂⁻ + H₂O", "free_energy_at_25_C_kJ_per_mol": {"ωB97M-V": -38.4, "PBE0-D3(BJ)": -13.9, "r²SCAN-D4": -54.2, "LC-ωPBE-D3(BJ)": -19.6, "ωB97M-V in C-PCM": -79.2}, "energy_without_thermal_terms_by_ωB97M-V_kJ_per_mol": -129.5, "centre": "In6", "centre's_charge": 1.36, "centre's_neighbours": [{"atoms": "In6–O5", "group": "OH₂(In), which leaves", "length_ang": 2.408, "bond_order": 0.19, "charge": -0.7, "hydrogen_bonds_accepted": 0}, {"atoms": "In6–O7", "group": "OH₂", "length_ang": 2.236, "bond_order": 0.29, "charge": -0.77, "hydrogen_bonds_accepted": 0, "angle_from_the_leaving_atom": 80}, {"atoms": "In6–Cl8", "group": "Cl", "length_ang": 2.486, "bond_order": 0.61, "charge": -0.58, "hydrogen_bonds_accepted": 0, "angle_from_the_leaving_atom": 83}, {"atoms": "In6–Cl9", "group": "Cl", "length_ang": 2.476, "bond_order": 0.64, "charge": -0.58, "hydrogen_bonds_accepted": 0, "angle_from_the_leaving_atom": 175}, {"atoms": "In6–F10", "group": "F", "length_ang": 2.117, "bond_order": 0.34, "charge": -0.67, "hydrogen_bonds_accepted": 1, "angle_from_the_leaving_atom": 85}, {"atoms": "In6–F11", "group": "F", "length_ang": 2.08, "bond_order": 0.4, "charge": -0.74, "hydrogen_bonds_accepted": 0, "angle_from_the_leaving_atom": 84}]}, {"point": "saddle 4", "what": "Between the two ends of its descents, In6–O5 breaks and H19 moves from O7 to O13.", "unstable_mode_per_cm": "587i", "that_mode_mostly_changes": ["O13–H19", "O7–H19"], "free_energy_at_25_C_kJ_per_mol": {"ωB97M-V": -34.5, "PBE0-D3(BJ)": -12.2, "r²SCAN-D4": -50.9, "LC-ωPBE-D3(BJ)": -18.4, "ωB97M-V in C-PCM": -73.5}, "energy_without_thermal_terms_by_ωB97M-V_kJ_per_mol": -118.0, "centre": "In6", "centre's_charge": 1.36, "centre's_neighbours": [{"atoms": "In6–O5", "group": "OH₂(In), which leaves", "length_ang": 2.5, "bond_order": 0.15, "charge": -0.67, "hydrogen_bonds_accepted": 0}, {"atoms": "In6–O7", "group": "OH", "length_ang": 2.165, "bond_order": 0.37, "charge": -0.84, "hydrogen_bonds_accepted": 1, "angle_from_the_leaving_atom": 83}, {"atoms": "In6–Cl8", "group": "Cl", "length_ang": 2.471, "bond_order": 0.64, "charge": -0.57, "hydrogen_bonds_accepted": 0, "angle_from_the_leaving_atom": 175}, {"atoms": "In6–Cl9", "group": "Cl", "length_ang": 2.506, "bond_order": 0.59, "charge": -0.6, "hydrogen_bonds_accepted": 0, "angle_from_the_leaving_atom": 84}, {"atoms": "In6–F10", "group": "F", "length_ang": 2.13, "bond_order": 0.33, "charge": -0.67, "hydrogen_bonds_accepted": 1, "angle_from_the_leaving_atom": 81}, {"atoms": "In6–F11", "group": "F", "length_ang": 2.078, "bond_order": 0.41, "charge": -0.73, "hydrogen_bonds_accepted": 0, "angle_from_the_leaving_atom": 78}], "other_changing_bonds": [{"atoms": "O7–H19", "length_ang": 1.207, "bond_order": 0.42}, {"atoms": "O13–H19", "length_ang": 1.206, "bond_order": 0.42}]}, {"point": "the products' complex", "molecules": "InH₉O₆ + InH₄O₂Cl₂F₂⁻", "free_energy_at_25_C_kJ_per_mol": {"ωB97M-V": -44.5, "PBE0-D3(BJ)": -15.5, "r²SCAN-D4": -56.2, "LC-ωPBE-D3(BJ)": -25.1, "ωB97M-V in C-PCM": -89.6}, "energy_without_thermal_terms_by_ωB97M-V_kJ_per_mol": -129.4, "centre": "In6", "centre's_charge": 1.36, "centre's_neighbours": [{"atoms": "In6–O5", "group": "OH(In), which leaves", "length_ang": 4.179, "bond_order": 0, "charge": -0.93, "hydrogen_bonds_accepted": 1}, {"atoms": "In6–O7", "group": "OH₂", "length_ang": 2.271, "bond_order": 0.28, "charge": -0.77, "hydrogen_bonds_accepted": 0}, {"atoms": "In6–Cl8", "group": "Cl", "length_ang": 2.496, "bond_order": 0.61, "charge": -0.6, "hydrogen_bonds_accepted": 0}, {"atoms": "In6–Cl9", "group": "Cl", "length_ang": 2.503, "bond_order": 0.6, "charge": -0.6, "hydrogen_bonds_accepted": 0}, {"atoms": "In6–F10", "group": "F", "length_ang": 2.089, "bond_order": 0.39, "charge": -0.74, "hydrogen_bonds_accepted": 0}, {"atoms": "In6–F11", "group": "F", "length_ang": 2.132, "bond_order": 0.33, "charge": -0.67, "hydrogen_bonds_accepted": 1}, {"atoms": "In6–O14", "group": "OH₂", "length_ang": 2.254, "bond_order": 0.28, "charge": -0.77, "hydrogen_bonds_accepted": 0}]}], "barrier": {"at_25_C_kJ_per_mol": {"ωB97M-V": 43.2, "PBE0-D3(BJ)": 43.9, "r²SCAN-D4": 37.6, "LC-ωPBE-D3(BJ)": 41.8, "ωB97M-V in C-PCM": 47.6}, "range_over_the_methods_kJ_per_mol": 10.0, "that_range_as_percent_of_ωB97M-V's_barrier": 23, "by_ωB97M-V_it_runs": "from intermediate 2 to saddle 3", "its_parts_by_ωB97M-V_kJ_per_mol": {"energy_in_a_vacuum": 94.3, "the_continuum": -33.3, "zero_point_energy": -18.1, "thermal_enthalpy": -1.6, "minus_T_times_entropy": 2.0}, "the_same_rise_by_the_structures'_B3LYP-D4_kJ_per_mol": 43.9}, "rates": [{"celsius": 25, "barrier_by_ωB97M-V_kJ_per_mol": 43.2, "log10_of_the_rate_per_second_with_1_mol_per_L_of_etchant": {"ωB97M-V": 5.2, "PBE0-D3(BJ)": 5.1, "r²SCAN-D4": 6.2, "LC-ωPBE-D3(BJ)": 5.5, "ωB97M-V in C-PCM": 4.5}}, {"celsius": 80, "barrier_by_ωB97M-V_kJ_per_mol": 43.6, "log10_of_the_rate_per_second_with_1_mol_per_L_of_etchant": {"ωB97M-V": 6.4, "PBE0-D3(BJ)": 6.4, "r²SCAN-D4": 7.3, "LC-ωPBE-D3(BJ)": 6.7, "ωB97M-V in C-PCM": 5.8}}], "another_path": {"mechanism": "binding first: the metal takes a new group, beside its waters or in place of one, and the bond breaks afterwards", "points": ["the reactants' complex", "saddle 1", "intermediate 1", "saddle 2", "intermediate 2", {"point": "saddle 5", "what": "Between the two ends of its descents, In6–O5 breaks.", "unstable_mode_per_cm": "101i", "that_mode_mostly_changes": ["O5–In6"], "free_energy_at_25_C_kJ_per_mol": {"ωB97M-V": -29.6, "PBE0-D3(BJ)": -15.0, "r²SCAN-D4": -43.9, "LC-ωPBE-D3(BJ)": -14.2, "ωB97M-V in C-PCM": -68.1}, "energy_without_thermal_terms_by_ωB97M-V_kJ_per_mol": -129.2, "centre": "In6", "centre's_charge": 1.36, "centre's_neighbours": [{"atoms": "In6–O5", "group": "OH(In), which leaves", "length_ang": 3.303, "bond_order": 0.05, "charge": -0.94, "hydrogen_bonds_accepted": 1}, {"atoms": "In6–O7", "group": "OH₂", "length_ang": 2.184, "bond_order": 0.35, "charge": -0.76, "hydrogen_bonds_accepted": 0, "angle_from_the_leaving_atom": 77}, {"atoms": "In6–Cl8", "group": "Cl", "length_ang": 2.43, "bond_order": 0.69, "charge": -0.54, "hydrogen_bonds_accepted": 0, "angle_from_the_leaving_atom": 175}, {"atoms": "In6–Cl9", "group": "Cl", "length_ang": 2.453, "bond_order": 0.65, "charge": -0.53, "hydrogen_bonds_accepted": 1, "angle_from_the_leaving_atom": 68}, {"atoms": "In6–F10", "group": "F", "length_ang": 2.113, "bond_order": 0.35, "charge": -0.67, "hydrogen_bonds_accepted": 1, "angle_from_the_leaving_atom": 88}, {"atoms": "In6–F11", "group": "F", "length_ang": 2.104, "bond_order": 0.37, "charge": -0.68, "hydrogen_bonds_accepted": 1, "angle_from_the_leaving_atom": 78}]}, "the products' complex"], "barrier_at_25_C_kJ_per_mol": {"ωB97M-V": 47.7, "PBE0-D3(BJ)": 41.1, "r²SCAN-D4": 44.6, "LC-ωPBE-D3(BJ)": 46.1, "ωB97M-V in C-PCM": 52.9}}, "net_reaction": {"about": "That bond's reaction with the neutral reagent, between separate molecules in the continuum with no explicit water, each at 1 mol/L but for water, which is pure. The form of [OH][In]([OH])(<-[OH2])[O][In](<-[OH2])([Cl])[Cl] that is used has OH(In) and OH(In)(In) in place of the named form's O(In)(In) and OH₂(In), since none was found that is clearly lower by ωB97M-V. Against eight measured equilibria, ωB97M-V's net reactions are 28 kJ/mol (109%) too favourable for the four in which HF replaces a borate's OH, and 6 (47%) off on average for the rest. Against the NBS tables (Wagman et al., J. Phys. Chem. Ref. Data 11, Suppl. 2, 1982), ωB97M-V in SMD hydrates a lone HF 14 kJ/mol (43%) too weakly, and a water 4 kJ/mol (16%) too strongly, which by itself makes the side with HF too high.", "smiles": "F + [OH][In]([OH])(<-[OH2])[O][In](<-[OH2])([Cl])[Cl] >> [OH2]->[In]([F])([Cl])[Cl] + [OH][In]([OH])([OH])<-[OH2]", "free_energy_at_25_C_kJ_per_mol": {"ωB97M-V": 5.3, "PBE0-D3(BJ)": 12.0, "r²SCAN-D4": 8.1, "LC-ωPBE-D3(BJ)": 8.1, "CCSD(T)": 8.6, "ωB97M-V in C-PCM": 13.4}, "energy_without_thermal_terms_by_ωB97M-V_kJ_per_mol": 27.3}, "other_saddles_or_held_points": {"about": "These are the structures' own B3LYP-D4 energies, with no thermal terms, above the reactants' complex. None is on the paths above.", "list": [{"between": ["the products' complex", "intermediate 1"], "is_a_saddle": true, "energy_kJ_per_mol": 30.2, "changing_bonds_ang": ["O–In 3.02"]}]}, "starts_in_the_search": 11310, "series": ["MCl₂(H₂O)–OM(OH)₂(H₂O), in which what changes is the element M", "InCl₂(H₂O)–OIn(OH)₂(H₂O) with each etchant"], "structures_ang": {"the separate cluster": ["O -0.999 3.155 0.331", "In 0.206 1.524 0.447", "O 2.016 1.496 1.379", "O 0.513 0.874 -1.607", "O -0.950 -0.185 0.965", "In -0.608 -2.135 0.211", "O -0.025 -1.596 -1.698", "Cl -2.702 -3.293 0.275", "Cl 1.088 -3.208 1.520", "H -0.567 3.906 0.769", "H 2.294 0.572 1.488", "H -0.043 1.347 -2.248", "H -1.247 -0.176 1.890", "H 0.311 -0.142 -1.712", "H 0.716 -2.138 -2.011"], "the reactants' complex": ["O 2.203 0.528 1.668", "In 0.248 -0.260 1.874", "O 0.112 -1.026 3.780", "O -0.593 1.781 1.779", "O 0.648 -1.337 0.100", "In 1.022 -0.493 -1.879", "O -0.849 0.775 -1.671", "Cl 2.984 -1.987 -2.124", "Cl 1.234 0.450 -4.160", "F 0.029 2.828 -0.371", "F -2.466 -1.114 -0.911", "O 2.045 1.198 -0.824", "O -0.597 -2.050 -2.403", "O -1.872 -0.992 1.529", "H 2.326 1.306 2.232", "H 0.941 -0.846 4.249", "H -0.342 2.262 0.901", "H -1.563 1.793 1.830", "H -1.568 0.227 -1.259", "H -0.668 1.589 -1.125", "H 0.111 -2.141 0.035", "H 2.213 0.936 0.151", "H 1.383 1.937 -0.730", "H -0.870 -2.053 -3.335", "H -1.410 -1.787 -1.867", "H -2.561 -0.484 1.985", "H -2.140 -1.038 0.546"], "saddle 1": ["O -1.486 -3.180 0.019", "In -0.787 -1.233 0.112", "O -2.762 -0.855 1.272", "O 0.277 -1.467 2.067", "O -0.507 0.850 0.423", "In 1.325 1.979 0.719", "O 1.057 2.472 -1.461", "Cl 3.634 2.878 0.594", "Cl 0.189 3.876 1.795", "F -1.391 1.861 -1.938", "F 2.375 0.347 -1.535", "O -1.666 -0.629 -1.899", "O 1.814 0.536 2.173", "O 1.095 -1.646 -0.988", "H -0.938 -3.681 -0.603", "H -3.014 0.083 1.296", "H 0.769 -2.301 2.127", "H 0.971 -0.698 2.146", "H 1.582 1.666 -1.756", "H 0.103 2.284 -1.726", "H -1.000 1.316 -0.288", "H -1.611 0.385 -2.004", "H -2.601 -0.870 -1.990", "H 1.677 -2.240 -0.489", "H 2.770 0.392 2.231", "H 1.660 -0.796 -1.217", "H -3.535 -1.327 0.920"], "intermediate 1": ["O 0.737 -2.648 -0.123", "In -1.236 -2.030 -0.355", "O -2.908 -3.180 -0.598", "O -1.363 -1.678 1.877", "O -1.312 0.085 -0.490", "In 0.477 1.269 -0.969", "O -0.013 2.234 1.036", "Cl 2.614 2.538 -1.293", "Cl -0.967 2.854 -2.231", "F 0.236 0.152 2.539", "F 0.848 -0.027 -2.614", "O -0.810 -1.999 -2.626", "O 1.589 -0.207 0.341", "O 1.923 4.113 1.429", "H 1.058 -3.044 -0.948", "H -3.382 -3.238 0.246", "H -1.147 -2.466 2.400", "H -0.721 -0.944 2.181", "H 0.031 1.505 1.723", "H 0.650 2.919 1.303", "H -2.038 0.371 -1.068", "H -0.169 -1.233 -2.729", "H -1.591 -1.769 -3.155", "H 1.386 -1.164 0.093", "H 1.195 -0.118 1.254", "H 2.379 3.796 0.623", "H 2.534 3.910 2.154"], "saddle 2": ["O 1.368 -0.860 0.382", "In -0.130 0.391 1.186", "O -1.533 1.441 2.301", "O 1.001 2.239 0.554", "O -1.193 0.298 -0.696", "In -0.644 0.065 -2.751", "O 1.459 -0.093 -2.081", "Cl -1.154 -2.327 -3.040", "Cl -2.681 1.339 -3.354", "F 0.224 0.497 -4.579", "F 1.083 2.385 -1.916", "O -0.029 -3.107 0.005", "O -1.174 -1.556 1.886", "O 1.136 0.328 3.146", "H 2.200 -0.821 0.876", "H -1.782 2.245 1.822", "H -0.938 -2.255 1.216", "H 0.600 3.047 0.911", "H 1.498 -0.428 -1.121", "H 1.580 0.902 -2.010", "H -2.075 0.696 -0.636", "H 1.018 2.347 -0.474", "H 0.625 -2.359 0.087", "H -0.429 -2.976 -0.875", "H -2.142 -1.483 1.874", "H 0.623 0.597 3.926", "H 1.490 -0.552 3.360"], "intermediate 2": ["O 1.539 0.829 0.580", "In -0.147 0.024 1.529", "O -0.475 -0.093 3.546", "O -1.098 2.095 1.498", "O -1.513 -0.592 0.047", "In -1.006 -1.163 -2.018", "O 0.906 0.108 -1.845", "Cl -0.155 -1.678 -4.309", "Cl -3.117 -2.489 -2.200", "F 0.120 -2.717 -1.091", "F -1.902 0.684 -2.560", "O 0.800 -2.015 1.277", "O 3.367 -1.071 1.064", "O -1.395 2.740 -1.039", "H 1.607 1.788 0.697", "H -0.205 -0.970 3.858", "H 2.846 -0.237 0.914", "H -1.959 2.124 1.946", "H 1.672 -0.343 -2.233", "H 1.195 0.419 -0.926", "H -2.284 -0.004 0.036", "H -1.268 2.368 0.543", "H 1.780 -1.874 1.259", "H 0.558 -2.350 0.361", "H 3.831 -0.938 1.903", "H -2.086 3.395 -1.219", "H -1.609 1.959 -1.620"], "saddle 3": ["O 1.612 -0.991 1.799", "In 0.557 0.741 1.019", "O -1.309 -0.119 1.477", "O -0.706 2.411 0.116", "O 0.522 -0.252 -1.098", "In -1.322 -0.598 -2.405", "O -2.251 -1.373 -0.509", "Cl -0.086 0.529 -4.256", "Cl -0.565 -2.955 -2.839", "F -2.062 1.260 -1.668", "F -3.131 -0.851 -3.407", "O 0.447 1.812 3.095", "O 2.198 1.930 0.538", "O 1.665 -2.228 -0.319", "H 2.509 -0.750 2.077", "H -1.202 -0.735 2.217", "H -1.264 2.005 -0.623", "H -0.147 3.081 -0.307", "H -2.053 -2.316 -0.391", "H -1.867 -0.888 0.329", "H 1.086 -1.300 -0.821", "H -0.462 2.009 3.378", "H 0.909 2.667 3.101", "H 3.010 1.457 0.776", "H 1.699 -1.807 0.686", "H 1.065 -2.992 -0.319", "H 1.150 0.250 -1.646"], "intermediate 3": ["O 1.830 -0.675 1.858", "In 0.724 0.878 0.905", "O -1.121 0.095 1.557", "O -0.621 2.391 -0.160", "O 0.448 -0.449 -1.090", "In -1.623 -0.900 -2.233", "O -2.216 -1.426 -0.142", "Cl -0.392 -0.035 -4.211", "Cl -3.835 -1.419 -3.218", "F -2.192 1.044 -1.621", "F -0.874 -2.837 -2.352", "O 0.727 2.310 2.742", "O 2.275 1.946 0.014", "O 1.532 -2.521 0.032", "H 2.762 -0.421 1.930", "H -0.979 -0.415 2.368", "H -1.256 1.899 -0.770", "H -0.103 2.979 -0.732", "H -1.949 -2.336 0.065", "H -1.758 -0.819 0.573", "H 0.837 -1.339 -0.784", "H 1.179 3.153 2.565", "H 0.886 -3.179 0.330", "H 3.118 1.545 0.271", "H 1.699 -1.916 0.827", "H -0.168 2.554 3.033", "H 1.069 -0.106 -1.757"], "saddle 4": ["O -0.260 1.114 3.316", "In -0.029 0.312 1.407", "O 1.089 -1.423 1.820", "O -0.916 2.096 0.362", "O 0.447 -0.242 -0.917", "In -1.273 -0.426 -2.721", "O -2.414 -1.414 -1.169", "Cl -2.976 -0.397 -4.512", "Cl -0.099 -2.577 -3.247", "F -1.978 1.357 -1.794", "F 0.193 0.738 -3.625", "O 1.945 1.452 1.042", "O -1.913 -0.691 1.078", "O 3.467 -0.737 0.945", "H -0.832 1.894 3.273", "H 0.942 -1.081 -0.905", "H -0.249 2.769 0.152", "H -1.339 1.831 -0.519", "H -2.162 -1.051 -0.046", "H -2.278 -2.374 -1.203", "H 1.071 0.410 -1.283", "H 2.674 0.769 1.017", "H 2.615 -1.146 1.295", "H -2.661 -0.155 1.385", "H 4.127 -0.870 1.641", "H 2.151 2.040 1.786", "H 0.661 -2.196 1.422"], "the products' complex": ["O -1.561 -2.588 1.831", "In -1.098 -0.944 0.622", "O -2.804 -1.668 -0.826", "O -1.317 0.833 -0.747", "O 0.312 -1.677 -0.777", "In 2.659 1.778 -0.952", "O 1.744 0.005 -2.038", "Cl 3.552 3.633 0.458", "Cl 2.725 2.934 -3.171", "F 4.494 0.807 -1.181", "F 0.650 2.390 -0.581", "O -2.955 0.098 1.640", "O 0.131 0.247 1.882", "O 2.442 0.459 0.863", "H -1.133 -3.379 1.470", "H -3.561 -2.054 -0.355", "H -0.530 1.467 -0.684", "H -2.107 1.362 -0.551", "H 1.215 0.277 -2.804", "H -3.179 -0.965 -1.382", "H 1.160 -0.663 -1.502", "H -2.661 0.750 2.299", "H -3.500 -0.534 2.137", "H 0.207 -0.165 2.755", "H 2.727 -0.447 0.664", "H 1.494 0.371 1.283", "H 0.893 -2.326 -0.353"], "saddle 5": ["O 1.163 1.651 3.453", "In 0.396 0.898 1.700", "O 0.459 -1.212 2.643", "O 0.144 2.969 0.758", "O 1.515 0.146 0.126", "In -0.444 0.794 -2.453", "O -1.789 -0.212 -1.058", "Cl -1.783 1.139 -4.452", "Cl 1.782 1.785 -2.736", "F -1.096 2.519 -1.421", "F 0.269 -1.125 -2.935", "O 1.321 -2.485 0.467", "O -1.648 0.642 1.335", "O -0.843 -2.790 -1.279", "H 1.172 2.619 3.403", "H 0.768 -1.837 1.921", "H 0.993 3.391 0.551", "H -0.331 2.854 -0.121", "H -1.753 0.130 -0.080", "H -1.617 -1.184 -1.025", "H 1.867 0.820 -0.475", "H 1.508 -1.556 0.165", "H -0.388 -2.332 -2.033", "H -2.015 -0.031 1.927", "H -1.313 -3.547 -1.659", "H 0.554 -2.759 -0.080", "H 1.110 -1.287 3.360"]}, "run_times": ["search by a learned potential (OrbMol-v2) plus a model of solvation (27 atoms): 752 s on 32 vCPUs (Intel Xeon).", "convergence of saddles, with the descents to their ends, by B3LYP-D4 in C-PCM water, in PySCF, 13 runs (27 atoms): 439 to 1,274 s each on 16 vCPUs (AMD EPYC, Intel Xeon).", "relaxation of the lowest candidates by B3LYP-D4 in C-PCM water, in PySCF, 11 runs (27 atoms): 114 to 849 s each on 16 vCPUs (AMD EPYC, Intel Xeon).", "search by a learned potential (OrbMol-v2) plus a model of solvation, 7 runs (12 to 27 atoms): 80 to 1,573 s each on 16 vCPUs (AMD EPYC).", "vibrations by B3LYP-D4 in C-PCM water, in PySCF, 12 runs (27 atoms): 909 to 1,937 s each on 32 vCPUs (AMD EPYC, Intel Xeon).", "def2-TZVPD single points in PySCF, in four functionals in SMD water, and in ωB97M-V also in C-PCM and a vacuum, 22 runs (27 atoms): 777 to 1,295 s each on 8 vCPUs (AMD EPYC, Intel Xeon).", "relaxation of the lowest candidates by B3LYP-D4 in C-PCM water, in PySCF (15 atoms): 337 s on 8 vCPUs (AMD EPYC).", "vibrations by B3LYP-D4 in C-PCM water, in PySCF (15 atoms): 298 s on 16 vCPUs (AMD EPYC).", "relaxation of the lowest candidates by B3LYP-D4 in C-PCM water, in PySCF, 7 runs (2 to 12 atoms): 12 to 154 s each on 4 vCPUs (AMD EPYC, Intel Xeon).", "vibrations by B3LYP-D4 in C-PCM water, in PySCF, 6 runs (2 to 12 atoms): 7 to 196 s each on 4 vCPUs (AMD EPYC, Intel Xeon).", "def2-TZVPD single points in PySCF, in four functionals in SMD water, and in ωB97M-V also in C-PCM and a vacuum, 6 runs (2 to 15 atoms): 11 to 442 s each on 4 vCPUs (AMD EPYC, Intel Xeon).", "search by a learned potential (OrbMol-v2) plus a model of solvation, 3 runs (2 to 10 atoms): 11 to 211 s each on 4 vCPUs (AMD EPYC)."]}